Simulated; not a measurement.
{"formula": "Cs2YbCl4", "space_group": "I4/mmm", "property": "surface energy and band edges", "of": {"face": "(1 1 0)", "terminations": ["2 Cl, with Cs2YbCl2 at 1.88 Å beneath it as cut", "Cs2YbCl2, with 2 Cl at 1.88 Å beneath it as cut"]}, "method": {"name": "r²SCAN+rVV10 on a slab", "program": "dft"}, "notes": ["The cut breaks 12.4 Cs–Cl (3.62 to 3.77 Å) and 3.1 Yb–Cl (2.66 Å) bonds per nm², for the two new faces together.", "The slab's two sides differ, so its energy and stress are their means, and any pair of numbers is in the order of the terminations.", "The slab is bare and stoichiometric. A learned potential (PET-OMat) chose its cut.", "The values leave out spin–orbit coupling.", "The remaining notes are on the crystal's structure and ground state.", "r²SCAN binds trivalent Yb too weakly, by about 0.6 eV for each Yb atom beyond its usual error, and divalent YbCl₂ by 0.4, in our tests against measurement.", "r²SCAN puts ytterbium's filled 4f states too high, so the real gap may be much wider than r²SCAN's.", "The ground state's two gaps alone don't show whether spin–orbit coupling has inverted the bands.", "With spin–orbit coupling a gap in r²SCAN+rVV10 is usually too narrow, unless the bands are inverted, so it needn't be nearer the real one than the gap without."], "caution": "Some of these results are doubtful; see the notes after them.", "structure": {"cell": {"a": 5.325, "c": 17.134}, "sites": [["Cs", "4e", 0, 0, 0.3571], ["Yb", "2a", 0, 0, 0], ["Cl", "4c", 0, 0.5, 0], ["Cl", "4e", 0, 0, 0.1585]], "relaxed_in": "r²SCAN+rVV10", "starting_structure": "a calculated one from the Materials Project", "slab": {"atoms": 42, "thickness_A": 22.6, "surface_cell": {"a": 7.53, "b": 9.36, "gamma": 113.7}}}, "values": {"mean_surface_energy_J_per_m2": null, "ionisation_energy_eV": null, "electron_affinity_eV": null}, "ground_state": {"method": "r²SCAN+rVV10", "program": "dft", "energy_above_hull_meV_per_atom": 6, "magnetic_order": "none"}, "notes_on_the_results": {"notes": ["As cut, the slab seems to have an electric field inside, from a polar cut or from charge that passes between its sides, and it wasn't relaxed. Another termination of this face needn't have one. Such a field tilts a slab's levels, and makes its energy depend on its thickness. So its figures are unreliable, and none is given as a value."], "on_the_method": {"known_error": "None applies, since it gives no value."}}, "run_times": {"this_property": ["The learned potential PET-OMat, first guess at the structure, which DFT may not use (7 atoms): 8 s on 4 vCPUs (AMD EPYC).", "The learned potential PET-OMat, screening and relaxations of candidate slabs, 3 runs (at most 128 atoms): from 20 s (1 face) to 7.3 min (14 faces) on 16 vCPUs (AMD EPYC), summing to 8.8 min.", "r²SCAN+rVV10 single point, 13 runs: from 13 s (21 atoms, 36 k-points, cell with vacuum) to 3.2 min (84 atoms, 32 k-points, cell with vacuum) on 16 vCPUs (AMD EPYC), summing to 16 min.", "r²SCAN+rVV10 single point, 5 runs: from 14 s (7 atoms, 144 k-points) to 37 s (14 atoms, 36 k-points, cell with vacuum) on 4 vCPUs (AMD EPYC), summing to 1.9 min.", "r²SCAN+rVV10 relaxation in a fixed cell, 7 runs (cell with vacuum): from 12 s (14 atoms, 25 k-points, 6 steps) to 6.0 min (84 atoms, 15 k-points, 5 steps) on 16 vCPUs (AMD EPYC), summing to 14 min.", "r²SCAN+rVV10 single point with band energies, 2 runs (cell with vacuum): 27 s (21 atoms, 36 k-points, bands at 17 k-points) and 5.1 min (84 atoms, 32 k-points, bands at 14 k-points) on 16 vCPUs (AMD EPYC).", "r²SCAN+rVV10 single point with band energies, 2 runs (7 atoms, bands at 1 k-point): 7 s (72 k-points) and 9 s (75 k-points) on 4 vCPUs (AMD EPYC).", "HSE06 single point, 2 runs: 34 s (7 atoms, 75 k-points) and 3.3 min (14 atoms, 16 k-points, cell with vacuum) on 16 vCPUs (AMD EPYC).", "HSE06 single point (56 atoms, 6 k-points, cell with vacuum): 2.4 h on 32 vCPUs (AMD EPYC).", "Together these used 90 vCPU-hours.", "These runs were for 5 cuts of its faces together."]}}